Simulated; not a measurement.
{"step": "cyclo[CH(SiH2)CHCHCHCH]* → cyclo[CH(SiH)CHCHCHCH]* + H*", "face": "NiSi₂(111)", "about": "Part of a network of reactions for the thermal atomic layer deposition of NiSi2 on itself. The slab was cut from the crystal at rev-vdW-DF2's lattice (a = 5.437 Å), and is 10.9 Å thick, with its lowest 50% of atoms held and Si outermost. In rev-vdW-DF2 it had the lowest surface energy of 18 endings of 9 low-index faces that aren't polar, each in its smallest cell, at chemical potentials midway between those of the film's equilibria with its two neighbouring solids. In rev-vdW-DF2's tests of this slab with Cl, CO and an adatom, a finer k-mesh than the energies' moved an energy of adsorption by up to 0.02 eV (2.5%), a wider cell (where the site was the same) by 0.009 eV (1.1%), and more held layers by 0.01 eV (1.2%), where the percentages are of those energies' mean size.", "method": "Plane-wave PAW DFT in our DFT code. rev-vdW-DF2 made the structures and vibrations, from starts that learned potentials proposed, and r²SCAN+rVV10, optB88-vdW and RPBE are single points on those structures. optB88-vdW is close kin to rev-vdW-DF2, so their agreement shows little, and RPBE has no dispersion, so it binds large fragments too weakly. A star marks what is adsorbed. Each fragment is alone in its cell on a clean face, where a film that grows is crowded and rough. Energies are electronic, with no zero-point energy unless they say so. The slab is Ni36Si72, with its lowest 54 atoms held, in a cell of 1.15 nm² by 27.5 Å, with a dipole correction. Its k-mesh is 2×2 shifted for structures and 3×3 shifted for energies, which are extrapolated from a Gaussian smearing of 0.2 eV. Each energy had a search for lower electronic states. rev-vdW-DF2's also tested for a magnet, and the other methods have spin only where it found one. Wavenumbers are with the slab held still, so by the reduced mass the stretch of a bond to one of its atoms is too low, by up to about half where that atom is much the lighter. Reactants and products are each at their lowest found, and apart, from runs that aren't among those timed here. Atoms count as bonded within 1.22 times the sum of their covalent radii plus 0.1 Å, and hollows of different stacking aren't told apart.", "search": "The learned potential PET-MAD began 18 scans and 40 guesses with the bonds half made, and refined the lowest, which it also tried at 24 other places. Another learned potential climbed from 32 copies of the lowest tops. DFT tried 2 of the lowest paths, and a lower one may exist. Moves between sites and conformers are taken to be faster than the step. One calculator jumped between all these structures, which is the likely cause of any warning on its trajectory's energy.", "known_errors": ["Against 15 barriers of small molecules on Ru, Rh, Ir and NiAl, derived from measurements (three are those of functionals that match molecular beams, one of them RPBE), the mean absolute error was 0.41 eV (46% of the mean size) in rev-vdW-DF2, 0.50 (55%) in r²SCAN+rVV10, 0.35 (39%) in optB88-vdW and 0.16 (18%) in RPBE. On average rev-vdW-DF2 put the 7 from the gas 0.56 eV (77%) too low, the 5 splittings on the surface 0.29 eV (31%) too low and the 3 recombinations 0.28 eV (22%) too high. In rev-vdW-DF2, 29 differences between them of over 0.2 eV (0.87 on average) were 58% off, and 86% had the right sign. So rev-vdW-DF2 missed our pass mark (0.2 eV and 25%, with differences under 50% off and 85% right in sign). RPBE met it. Trends between faces are barely tested. No measured case had a halogen, a precursor or a large ligand, or was on Mo or a silicide.", "A random 162 steps were searched again on PET-MAD alone, about three times as hard and from another seed. In rev-vdW-DF2 its top was over 0.1 eV lower (about 14% of a typical barrier) in 24, and that much higher in 11. Only 10 of the lower ones were converged saddles that lead to the products, and those were at most 0.5 eV lower.", "As a test of the program alone, VASP made r²SCAN+rVV10 single points on the same structures for 1099 steps of smaller fragments without spin. Its barriers differed from our DFT code's by a mean 0.004 eV (0.6% of their mean size), and by at most 0.03."], "outcome": "The top is a saddle that was converged on DFT's forces, with a negative curvature along its mode. DFT relaxations from its two sides gave the structures before and after it. Those could stop at 0.05 eV/Å, so either may be a shelf and no true minimum.", "top_above_the_reactants_eV": {"rev-vdW-DF2": 0.91, "r²SCAN+rVV10": 0.95, "optB88-vdW": 1.02, "RPBE": 0.97, "range": "0.11 eV, 11% of their mean size (0.11 eV without RPBE)"}, "reaction_energy_eV": {"rev-vdW-DF2": 0.07, "r²SCAN+rVV10": 0.0, "optB88-vdW": 0.12, "RPBE": -0.03, "range": "0.15 eV, of values near zero (0.12 eV without RPBE)", "signs": "too near zero to tell"}, "rates": {"about": "By transition-state theory, at kT/h over the highest in free energy of the top and the two sides, with no tunnelling, diffusion or count of equivalent paths. Where two fragments meet, a constant is per site, and is to be multiplied by both coverages. The adsorbate's atoms vibrate harmonically on a rigid slab, with imaginary modes and those under 50 cm⁻¹ raised to that, which understates the entropy of what is loosely bound.", "°C": [200, 300, 400], "forward": {"rev-vdW-DF2_zero_point_change_to_the_top_eV": -0.08, "rev-vdW-DF2_prefactor_over_the_top_at_300_°C_per_s": "2.3e+12", "log10_rate_constant_per_s": {"rev-vdW-DF2": [3.5, 5.1, 6.2], "r²SCAN+rVV10": [3.0, 4.7, 5.8], "optB88-vdW": [2.3, 4.1, 5.4], "RPBE": [2.8, 4.5, 5.7], "range": [1.2, 1.0, 0.8], "range_without_RPBE": [1.2, 1.0, 0.8]}}, "backward": {"rev-vdW-DF2_zero_point_change_to_the_top_eV": -0.04, "rev-vdW-DF2_prefactor_over_the_top_at_300_°C_per_s": "2.0e+12", "log10_rate_constant_per_s": {"rev-vdW-DF2": [3.7, 5.2, 6.3], "r²SCAN+rVV10": [2.6, 4.3, 5.5], "optB88-vdW": [3.1, 4.8, 5.9], "RPBE": [2.0, 3.8, 5.1], "range": [1.7, 1.4, 1.2], "range_without_RPBE": [1.1, 0.9, 0.8]}}}, "in_rev-vdW-DF2": {"apart": {"cyclo[CH(SiH2)CHCHCHCH]*": "Si to 1 Si; C to 1 Si (×2)", "H*": "H to 1 Si", "cyclo[CH(SiH)CHCHCHCH]*": "Si to 1 Ni and 2 Si; C to 1 Si (×2)"}, "along_the_path": {"before": {"eV_against_the_top_on_the_structures_mesh": -0.89, "parting_Si1–H2_Å": 1.5, "bonded": "Si to 1 Si; C to 1 Si (×2)"}, "top": {"eV_against_the_top_on_the_structures_mesh": 0.0, "parting_Si1–H2_Å": 2.01, "bonded": "Si to 1 Ni and 1 Si; H to 1 Ni and 1 Si; C to 1 Si (×2)"}, "after": {"eV_against_the_top_on_the_structures_mesh": 0.0, "parting_Si1–H2_Å": 2.12, "bonded": "Si to 1 Ni and 1 Si; H to 1 Ni and 1 Si; C to 1 Si (×2)"}}, "at_the_top": {"bonds_to_the_slab_Å": {"Si1–Si(s)": [2.24], "Si1–Ni(s)": [2.39], "H2–Ni(s)": [1.65], "H2–Si(s)": [1.77], "C6–Si(s)": [2.0], "C12–Si(s)": [2.02]}, "own_bonds_Å": {"Si1–H3": 1.5, "Si1–C4": 1.89, "C4–C6": 1.55, "C6–C8": 1.49, "C8–C10": 1.36, "C4–C12": 1.57, "C10–C12": 1.49}, "bader_charge_e": -1.23, "bader_charges_e": {"Si1": 1.42, "C4": -0.66, "C6": -0.53, "C8": -0.06, "C10": -0.05, "C12": -0.51}, "work_function_eV": {"clean": 4.74, "with_it": 4.12}, "d_band_centre_of_the_bonded_atoms_when_clean_eV": -2.67, "largest_move_of_a_slab_atom_Å": 0.28, "wavenumbers_cm-1": "32 121 190 203 246 300 329 351 368 443 530 592 605 690 724 746 765 799 899 907 913 962 993 1028 1042 1083 1138 1156 1223 1225 1237 1301 1522 2120 2860 2949 2953 3083 3103", "structure_Å": "Si1 0.00 0.00 1.67; H2 -0.88 1.64 0.93; H3 0.31 0.99 2.75; C4 -1.13 -1.35 2.34; H5 -0.99 -1.29 3.44; C6 -2.61 -0.98 2.05; H7 -2.96 -0.10 2.63; C8 -3.31 -2.25 2.41; H9 -4.38 -2.31 2.62; C10 -2.46 -3.30 2.41; H11 -2.74 -4.34 2.59; C12 -1.07 -2.89 2.02; H13 -0.28 -3.40 2.59; Ni(s) -0.76 0.77 -0.47; Si(s) 1.42 -0.34 -0.03; Si(s) -0.71 3.19 0.08; Si(s) -2.73 -0.44 0.13; Si(s) -0.73 -3.46 0.12"}}, "doubts": ["Some of these results are doubtful; see the notes after them."], "notes_on_the_results": {"doubts": ["On a rigid slab the saddle has no imaginary mode, so its lowest one is left out of the rates."]}, "run_times": ["a search for a fragment's poses with the learned potential PET-MAD (121 atoms): 1,168 s on 16 vCPUs (AMD EPYC).", "a search for a step's saddles with the learned potential PET-MAD (121 atoms): 1,737 s on 16 vCPUs (AMD EPYC).", "rev-vdW-DF2 search for a saddle and its ends in our DFT code, with the learned potential PET-MAD choosing the steps (121 atoms): 1,075 s on 16 vCPUs (AMD EPYC).", "rev-vdW-DF2 relaxation of a slab in our DFT code (108 atoms): 33 s on 16 vCPUs (AMD EPYC).", "rev-vdW-DF2 single point on a slab in our DFT code, with a search for lower electronic states, 3 runs (108 to 121 atoms): 26 to 470 s each on 16 vCPUs (AMD EPYC).", "r²SCAN+rVV10 single point on a slab in our DFT code, with a search for lower electronic states, 2 runs (108 to 121 atoms): 128 to 424 s each on 16 vCPUs (AMD EPYC, Intel Xeon).", "optB88-vdW single point on a slab in our DFT code, with a search for lower electronic states, 2 runs (108 to 121 atoms): 47 to 72 s each on 16 vCPUs (AMD EPYC).", "RPBE single point on a slab in our DFT code, with a search for lower electronic states, 2 runs (108 to 121 atoms): 45 to 70 s each on 16 vCPUs (AMD EPYC, Intel Xeon).", "searches for saddles and their ends with a learned potential, and not DFT (121 atoms): 27 s on one shared H100.", "rev-vdW-DF2 force constants of an adsorbate by finite differences in our DFT code, 3 runs (121 atoms): 447 to 644 s each on 16 vCPUs (AMD EPYC)."]}